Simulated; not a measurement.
{"formula": "C11H5AuCl2F5N", "space_group": "P-1", "property": "Mössbauer parameters", "of": {"nucleus": "197Au"}, "method": {"name": "r²SCAN+rVV10", "program": "dft", "known_error": "Those of linear gold(I) were 11 to 38% too small, and those of square-planar gold(III) up to 1.9 mm/s off, most of all where the measured one is near zero."}, "notes": ["Spin–orbit coupling is left out, which can move the gradients at and beside Au. In our tests it moved some heavy elements' by next to nothing, and Bi's in Bi₂Se₃ by over half.", "Where the asymmetry is near 1, the signs and Vzz's axis say little.", "The remaining notes are on the crystal's structure and ground state.", "In a crystal of molecules, the gap in r²SCAN+rVV10 was typically 35 to 45% narrower than by G₀W₀ in our tests."], "values": {"sites": {"Au": {"isomer_shift_mm_per_s": null, "quadrupole_splitting_mm_per_s": -2.15, "Vzz_1e21_V_per_m2": -18.1, "asymmetry": 0.88, "Vzz_axis": "along its bonds to C and N"}}}, "structure": {"cell": {"a": 7.505, "b": 7.643, "c": 12.829, "alpha": 82.63, "beta": 75.56, "gamma": 63.09}, "sites": [["N", "2i", 0.1756, 0.2272, 0.1379], ["H", "2i", 0.0053, 0.0833, 0.1257], ["H", "2i", 0.0091, 0.191, 0.4453], ["H", "2i", 0.1112, 0.9435, 0.677], ["H", "2i", 0.2411, 0.3489, 0.3622], ["H", "2i", 0.3382, 0.37, 0.1625], ["Au", "2i", 0.2637, 0.2515, 0.9679], ["C", "2i", 0.0114, 0.8732, 0.7085], ["C", "2i", 0.052, 0.1413, 0.1811], ["C", "2i", 0.0564, 0.2007, 0.3587], ["C", "2i", 0.1852, 0.2884, 0.3131], ["C", "2i", 0.2356, 0.2634, 0.7391], ["C", "2i", 0.2413, 0.3002, 0.2021], ["C", "2i", 0.2973, 0.2707, 0.6279], ["C", "2i", 0.3485, 0.273, 0.807], ["C", "2i", 0.4098, 0.6989, 0.3518], ["C", "2i", 0.4761, 0.2888, 0.5821], ["C", "2i", 0.4739, 0.7073, 0.2408], ["Cl", "2i", 0.238, 0.5577, 0.9834], ["Cl", "2i", 0.2944, 0.9444, 0.948], ["F", "2i", 0.0614, 0.2467, 0.7783], ["F", "2i", 0.1853, 0.2606, 0.5644], ["F", "2i", 0.2377, 0.6798, 0.3954], ["F", "2i", 0.3559, 0.6974, 0.1816], ["F", "2i", 0.4621, 0.7053, 0.5249]], "relaxed_in": "r²SCAN+rVV10", "starting_structure": "a measured one from the Crystallography Open Database"}, "ground_state": {"method": "r²SCAN+rVV10", "program": "dft", "energy_above_hull_meV_per_atom": 318, "magnetic_order": "none"}, "notes_on_the_results": {"notes": ["The parameters are for atoms at rest. Velocities are for the γ ray of 77.3 keV. The splitting has the sign of eQVzz, for the ground level's tabulated quadrupole moment Q of +547 mb (Stone, IAEA, INDC(NDS)-0833, 2021).", "At Au the isomer shift comes out as +1.97 mm/s.", "By Löwdin's projections in the DFT code, Au's d orbitals hold 9.20 electrons, and dxy + dx²−y² − (dxz + dyz)/2 − dz² is +0.37, with z along the axis of Vzz. These counts move charge from anions to cations, so they compare only between sites with like neighbours, and to about 0.03 electron. A positive imbalance makes Vzz more positive, but uneven p orbitals, which aren't counted, often outweigh it.", "The isomer shift is against a source in Pt, from the density at the nucleus by a straight line that is fitted to the measured shifts of 12 sites. It misses those by nearly a fifth of their range, so the shift isn't given as a value."]}, "run_times": {"this_property": ["r²SCAN+rVV10 single point with electric field gradients (50 atoms, 75 k-points): 86 s on 4 vCPUs (Intel Xeon).", "r²SCAN+rVV10 single point (50 atoms, 75 k-points): 36 s on 16 vCPUs (AMD EPYC).", "Together these used 15 vCPU-minutes."]}}